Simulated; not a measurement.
{"formula": "Zr2PtGa", "space_group": "P2_1/m", "property": "orbital make-up of the electronic states", "method": {"name": "r²SCAN, with Löwdin's projections of the states", "program": "our DFT code", "known_error": "In our tests on 61 crystals, our DFT code and VASP agreed within 0.05 eV on a centre and 1 point on a share nine times in ten, but another choice of orbitals often changes a share by 10 to 60% of itself, and typically moves a centre by 0.1 eV, or by 0.3 for an early metal's d and 0.7 for a metal's p."}, "notes": ["Our DFT code projects the states on free atoms' orbitals, made orthogonal by Löwdin's method, and our own script averages over energy, so counts and shares are approximate.", "A shell's centre is the mean energy of the middle 80% of its filled states, over all its element's atoms, and its marks are the means around their 10% and 90% points. Its count includes its share of the bonds, so a formally empty shell has one too.", "Energies are from the Fermi level, and states are counted down to −12 eV, or −17 for Zr 4d, Ga 4s and Ga 4p. A shell may have gaps between its marks, so its centre is a mean and needn't be a level. Weight in a distant band can pull a mark far out, and the centre too.", "Densities of states are of both spins, and are converged to about 5%, except beside narrow peaks and in dips. Those at the Fermi level are averaged over about 0.1 eV, so beside a steep edge they take in its tail.", "The rest of the states lies in shells that aren't named, such as most elements' outer s, or in no orbital, as between the atoms. Most metals' empty p shells aren't projected on, so their neighbours' counts and shares take in part of that weight.", "These states are calculated without spin–orbit coupling, which would split Pt 5d."], "values": {"filled_shells": {"Zr 4d": {"electrons_per_atom": 2.9, "centre_eV": -2.2, "lower_mark_eV": -5.3, "upper_mark_eV": -0.3}, "Pt 5d": {"electrons_per_atom": 8.7, "centre_eV": -4.24, "lower_mark_eV": -5.0, "upper_mark_eV": -3.0}, "Ga 4s": {"electrons_per_atom": 1.2, "centre_eV": -6.67, "lower_mark_eV": -8.3, "upper_mark_eV": -2.6}, "Ga 4p": {"electrons_per_atom": 2.6, "centre_eV": -2.47, "lower_mark_eV": -5.4, "upper_mark_eV": -0.6}}, "states_at_the_fermi_level_per_eV_per_atom": 0.85, "mean_states_per_eV_per_atom_in_ranges_from_the_fermi_level": {"−1.5 to 0 eV": 0.76, "−0.3 to 0 eV": 0.79, "0 to 0.3 eV": 0.8, "0 to 1.5 eV": 0.74}, "shares_at_the_fermi_level_percent": {"Zr 4d": 74, "Ga 4p": 9, "Pt 5d": 8, "Ga 4s": 1, "the rest": 9}, "states_at_the_fermi_level_per_eV_per_atom_of_its_element": {"Zr 4d": 1.25, "Pt 5d": 0.26, "Ga 4s": 0.024, "Ga 4p": 0.29}}, "structure": {"cell": {"a": 5.541, "b": 4.11, "c": 7.269, "beta": 110.66}, "sites": [["Zr", "2e", 0.2015, 0.25, 0.4311], ["Zr", "2e", 0.2196, 0.25, 0.9187], ["Pt", "2e", 0.6551, 0.25, 0.2969], ["Ga", "2e", 0.6753, 0.25, 0.7909]], "relaxed_in": "r²SCAN", "starting_structure": "a calculated one from the Alexandria database"}, "ground_state": {"method": "r²SCAN", "program": "our DFT code", "energy_above_hull_meV_per_atom": 79, "magnetic_order": "none"}, "notes_on_the_results": {"notes": ["Within 1.5 eV of the Fermi level the density of states, per eV and atom and averaged over about 0.1 eV, is highest (0.91) at +0.65 eV. Within 1.5 eV of the Fermi level it is lowest (0.54) at the upper end of that range."]}, "run_times": {"this_property": ["Our DFT code, r²SCAN single point with density of states (8 atoms, 315 k-points, 2,080-point k-mesh for the density of states): 34 s on 16 vCPUs (AMD EPYC)."]}}